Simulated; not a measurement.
{"formula": "YZnGe2", "space_group": "I4/mmm", "property": "relaxed structure and formation energy", "method": {"name": "r²SCAN", "program": "dft", "known_error": "On alloys and other crystals with few anions or none in our tests, it missed measured formation enthalpies by 0.05 eV per atom and volumes by 1.5% on average. Its competing phases and elements may have used any of our builds. Put on one zero, their energies agreed within 0.13 meV per atom in nine of ten, but about one magnetic run in fifty ended in another state."}, "notes": ["The hull is built from a list of measured and predicted phases of these elements, in the same method. Most of those were relaxed by a learned potential and then loosely by DFT, which in a few left the potential's cell as it was.", "In our tests the cohesive energies of 22 transition metals missed by 0.4 eV per atom on average, and a compound carries its elements' errors in proportion.", "The states at the Fermi level are averaged over about 0.1 eV.", "A label such as Ge1 counts that element's sites, in the structure's order.", "The formation energy is relative to hcp Y (ferromagnetic in r²SCAN, unlike the real metal; the moments lower that metal by about 40 meV per Y atom), hcp Zn and diamond Ge."], "structure": {"cell": {"a": 4.001, "c": 19.434}, "sites": [["Y", "4e", 0, 0, 0.1162], ["Zn", "4d", 0, 0.5, 0.25], ["Ge", "4c", 0, 0.5, 0], ["Ge", "4e", 0, 0, 0.335]], "relaxed_in": "r²SCAN", "before_relaxation": {"source": "a calculated one from the Alexandria database", "space_group": "I4/mmm", "cell": {"a": 4.081, "c": 18.86}, "sites": [["Y", "4e", 0, 0, 0.1158], ["Zn", "4d", 0, 0.5, 0.25], ["Ge", "4c", 0, 0.5, 0], ["Ge", "4e", 0, 0, 0.3416]]}}, "values": {"formation_energy_eV_per_atom": -0.509, "energy_above_hull_meV_per_atom": 74, "cohesive_energy_eV_per_atom": 3.85, "band_gap_eV": 0.0, "states_at_fermi_level_per_eV_per_atom": 0.29, "unenhanced_sommerfeld_coefficient_mJ_per_K2_per_mol_of_atoms": 0.69, "density_g_per_cm3": 6.39, "volume_Å3_per_atom": 19.45, "magnetic_order": "none", "dimensions_of_bonding": 3, "is_polar": false, "nearest_neighbours_Å": {"Zn–Ge": 2.59, "Ge–Ge": 2.83, "Y–Ge": 2.98}, "neighbours": {"Y": "8 Ge (4 at 2.98 and 4 at 3.02 Å) and 4 Zn at 3.28 Å [distorted cuboctahedron]", "Zn": "4 Ge at 2.59 Å, 4 Zn at 2.83 Å and 4 Y at 3.28 Å", "Ge1": "4 Ge at 2.83 Å and 4 Y at 3.02 Å", "Ge2": "4 Zn at 2.59 Å and 4 Y at 2.98 Å"}, "lowest_mixture_of_other_formulas": [{"formula": "Y4Zn5Ge6", "space_group": "Cmc2_1", "share_of_atoms": 0.75, "formation_energy_eV_per_atom": -0.639, "structure_is_from": "the Materials Project"}, {"formula": "Y3Ge5", "space_group": "Fdd2", "share_of_atoms": 0.133, "formation_energy_eV_per_atom": -0.774, "structure_is_from": "the Materials Project"}, {"formula": "Ge", "share_of_atoms": 0.117}], "energy_above_that_mixture_meV_per_atom": 74}, "notes_on_the_results": {"notes": ["DFT reaches this structure both by itself and after a learned potential has taken the relaxation's first steps. No distortion of lower symmetry was looked for, except any that an order of spins or orbitals brings, so the crystal may be unstable against one.", "Another structure of this formula, one built by analogy in space group P4/nmm, lies 6 meV per atom below the crystal. That structure has a formation energy of −0.515 eV per atom and 19.5 Å³ per atom, and is listed with 8 atoms in its primitive cell. On its own mesh of k-points, that structure's gap is zero in r²SCAN.", "No lower state came from starting with parallel spins.", "Its electrons could fill whole bands, but these overlap the next by at least 1.84 eV."]}, "run_times": {"relaxation_and_ground_state": ["The learned potential PET-MAD, first guess at the structure, which DFT may not use (8 atoms): 11 s on 4 vCPUs (AMD EPYC).", "r²SCAN single point, 6 runs (8 atoms): from 7 s (64 k-points, spin-polarised) to 17 s (243 k-points, spin-polarised, light settings) on 4 vCPUs (AMD EPYC), summing to 63 s.", "r²SCAN relaxation, 2 runs (8 atoms): 12 s (100 k-points, 6 steps) and 19 s (256 k-points, 7 steps) on 4 vCPUs (AMD EPYC).", "r²SCAN single point with band energies (8 atoms, 288 k-points, bands at 157 k-points): 22 s on 4 vCPUs (AMD EPYC).", "Together these used 8.5 vCPU-minutes."]}}